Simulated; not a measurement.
{"film": "organosilicate glass (SiCOH) with CH₂ as a quarter of its bridges", "guest": "Ni", "charge": "+1", "method": "Plane-wave PAW DFT in our DFT code, at Γ, in fixed periodic cells with one added atom of the guest. Many starts were proposed by a learned potential, and r²SCAN found every structure here, with a cutoff of 330 eV, coarse grids and a held total spin. Energies are single points at those structures, with a free spin and the program's search for lower electronic states, in r²SCAN, r²SCAN+rVV10 and PBEsol at 570 eV, and in HSE06 and DD-PBE0 at 510 eV. (The cutoffs are smooth, and the program's warnings quote their upper ends, 10% higher.) Another method may prefer another site, spin or path than r²SCAN's. DD-PBE0 is PBE0 with 1/ε∞ of exact exchange, here 0.44. A full shell with a wide gap was tested for a magnetic state only in r²SCAN. There is no spin–orbit coupling, and no thermal or zero-point term. A cell's highest filled and lowest empty Kohn–Sham levels are given where they lie at the guest, shifted for its images, which can put them outside the gap.", "cells": "The film is modelled by 5 periodic cells, with no surface, which were chosen from 12 for a low energy and a wide gap. Each was built from chosen groups, with no dangling bond, by Wooten, Winer and Weaire's bond switching on our own rough springs, at a chosen 1.75 g/cm³, so its chemistry is assumed, and a deposited film has more defects. The learned potential PET-MAD-S 1.6 then relaxed each, with or without a brief anneal, and kept whichever of 50 or more local disturbances lowered it, and r²SCAN+rVV10 relaxed it to zero stress. This record uses 3 of them.", "check_against_measurements": "This film and charge haven't been checked. In the method's main check, which it missed, singly charged ions' barriers in SiO₂ and As₂Se₃ were about a quarter too low. Six looser comparisons were from 56% too low to 31% too high, and four disputed or doubtful measurements were missed by factors of 2 to 9.", "known_errors": "Cells' barriers scatter by a median 21% of their mean. A missed chain leaves a barrier too high, and a missed site too low. Searched twice as hard from another seed, 11 barriers under 2.8 eV moved by a mean of 7% (37% at worst). Higher ones are usually too high: 11 moved by a mean of 12% (39% at worst), mostly downwards. The RPA, at r²SCAN's structures, differed from 113 full shells' barriers by a mean of 4%, and VASP's r²SCAN from 14 barriers by 1%. In cells four times as large, 9 barriers at charge +1 moved by a mean of 1.4%, and 3 other saddles weren't found again. Real films have rarer and deeper traps, and other defects, than a few small cells do.", "film_alone": {"atoms_in_a_cell": {"Si": 32, "C": 16, "O": 48, "H": 32}, "density_g_per_cm3": 1.85, "r²SCAN_permittivity_at_Γ_as_a_median_of_three_cells": {"static": 3.51, "optical": 2.25}, "gap_at_Γ_eV": {"r²SCAN": 5.6, "r²SCAN+rVV10": 5.43, "PBEsol": 5.04, "HSE06": 6.34, "DD-PBE0": 8.67}}, "definitions": "A cell's barrier is the highest top on the lowest chain of hops found that takes the guest from its lowest site to a site at least 10 Å away, and counts from the lowest site. The search, in r²SCAN, pulled the guest from the low sites in many directions, ran elastic bands between some of them, converged the saddles that mattered, and relaxed to both sides of each. The other methods were run only at the first site and r²SCAN's one or two highest tops, so they can miss their own highest. It's that atom's own barrier, with no field and no other defect. The charge is the whole cell's, and the barrier has no correction for its images. The film's strain energy is that of its atoms as they stand, with the guest taken away, over the untouched film. Its lasting change compares the last site with the first, each emptied and relaxed. Two of the film's atoms count as bonded up to 0.33 Å over their covalent radii's sum, unless both are Si, Ge, B or P and they share two or more N, O or C neighbours. A bond is listed as broken or made only if their distance also changes by over 0.5 Å, and a metal's contacts with metals, Si or Ge aren't listed.", "this_charge's_mean_energy_over_the_stablest_at_mid-gap_eV": {"r²SCAN": 0.12, "HSE06": 0.0}, "mean_barrier_eV": {"r²SCAN": 0.93, "r²SCAN+rVV10": 0.94, "PBEsol": 0.92, "HSE06": 0.86, "DD-PBE0": 0.91}, "methods_spread_percent_of_r²SCAN's": 9, "methods_agree_on_the_cells'_order": false, "rates": {"about": "log₁₀ of the rate a second of such a move, from each method's mean barrier, with an assumed prefactor of 10¹³ a second, no field, and the film and the charge unchanged. An error of 0.2 eV is 1.5 powers of ten at 400 °C.", "100 °C": {"r²SCAN": 0.4, "r²SCAN+rVV10": 0.3, "PBEsol": 0.6, "HSE06": 1.4, "DD-PBE0": 0.7, "r²SCAN's_slowest_and_fastest_cells": [-2.0, 2.7]}, "400 °C": {"r²SCAN": 6.0, "r²SCAN+rVV10": 6.0, "PBEsol": 6.1, "HSE06": 6.6, "DD-PBE0": 6.2, "r²SCAN's_slowest_and_fastest_cells": [4.7, 7.3]}}, "by_cell": {"cell 1": {"search": "246 pulls and 9 bands met 66 sites and 29 converged saddles, in 7,536 force calls, of which the last 3,784 gained little or nothing.", "barrier_eV": {"r²SCAN": 0.76, "r²SCAN+rVV10": 0.78, "PBEsol": 0.68, "HSE06": 0.78, "DD-PBE0": 0.88}, "r²SCAN": {"lowest_site": {"film's_bonds_changed": "none", "neighbours_Å": "O 1.94, O 1.98, O 2.15", "guest's_Bader_charge_e": 0.74, "cell's_moment_μB": 1.0, "guest's_Hirshfeld_moment_μB": 0.95, "highest_filled_level": {"over_the_film's_valence_edge_eV": 1.38, "share_on_the_guest": 0.91}, "lowest_empty_level": {"over_the_film's_valence_edge_eV": 2.91, "share_on_the_guest": 0.84}, "film's_strain_energy_eV": 0.55, "atoms_within_3.6_Å_of_the_guest_xyz": "O -0.72 -1.78 0.30; O 0.80 1.77 -0.37; O -0.05 1.06 1.87; Si 0.54 2.42 1.15; H 2.02 -2.15 0.15; Si -2.06 -1.81 1.31; Si -0.09 -3.02 -0.66; O -1.71 -0.81 2.55; H -2.30 1.75 -1.41; Si -1.13 0.62 3.06; O -0.35 -2.66 -2.20; Si 1.94 2.55 -1.34; O -1.98 -0.76 -2.78; H -0.97 2.62 -2.12; O -3.29 -1.25 0.41; C 1.69 -3.12 -0.23"}, "highest_top": {"distance_from_the_lowest_site_Å": 9.6, "film's_bonds_changed_since_then": "none", "neighbours_Å": "H 1.64, O 1.97, O 2.47, Si 2.57", "guest's_Bader_charge_e": 0.75, "cell's_moment_μB": 1.0, "guest's_Hirshfeld_moment_μB": 0.97, "highest_filled_level": {"over_the_film's_valence_edge_eV": 0.82, "share_on_the_guest": 0.8}, "lowest_empty_level": {"over_the_film's_valence_edge_eV": 2.21, "share_on_the_guest": 0.88}, "film's_strain_energy_eV": 0.84, "atoms_within_3.6_Å_of_the_guest_xyz": "H 1.28 0.03 -1.03; O -1.70 0.43 0.91; C 0.64 0.01 -2.00; H 0.91 0.04 1.95; O 0.19 -2.39 0.56; Si -1.18 -0.38 -2.25; O -1.36 -1.81 -1.46; H 0.88 0.98 -2.43; O -2.25 0.69 -1.61; C 0.31 0.17 2.88; O 1.08 2.70 -0.55; Si -1.51 0.21 2.55; Si -2.93 0.84 -0.14; Si -0.27 -2.91 -0.94; O 3.14 1.03 -0.99; H 0.61 1.14 3.29; Si 1.68 -1.34 -2.82"}, "hops": [{"top_eV": 0.64, "neighbours_at_the_top_Å": "H 1.77, H 2.03, O 2.11, O 2.22, O 2.31", "next_site_eV": 0.43, "neighbours_there_Å": "H 1.75, H 1.83, O 2.00, O 2.12", "guest_moves_Å": 3.3, "film's_largest_move_Å": 0.4, "lesser_sites_passed": 3}, {"top_eV": 0.58, "neighbours_at_the_top_Å": "H 1.80, H 1.89, O 2.02, O 2.43", "next_site_eV": 0.3, "neighbours_there_Å": "H 1.84, H 1.94, O 2.03, O 2.25, O 2.39", "guest_moves_Å": 1.6, "film's_largest_move_Å": 0.5}, {"top_eV": 0.6, "neighbours_at_the_top_Å": "H 1.97, O 2.02, O 2.06, O 2.39", "next_site_eV": 0.16, "neighbours_there_Å": "O 1.93, O 2.05, O 2.08, O 2.17", "guest_moves_Å": 2.5, "film's_largest_move_Å": 0.5, "lesser_sites_passed": 1}, {"top_eV": 0.71, "neighbours_at_the_top_Å": "O 2.03, H 2.11, O 2.19, O 2.28", "next_site_eV": 0.32, "neighbours_there_Å": "O 2.01, O 2.06, O 2.15, O 2.41", "guest_moves_Å": 3.3, "film's_largest_move_Å": 0.5, "lesser_sites_passed": 2}, {"top_eV": 0.57, "neighbours_at_the_top_Å": "O 1.94, O 1.95, O 2.09", "next_site_eV": 0.44, "neighbours_there_Å": "H 1.84, O 1.97, O 1.98, O 2.17", "guest_moves_Å": 1.9, "film's_largest_move_Å": 0.6}, {"top_eV": 0.76, "neighbours_at_the_top_Å": "H 1.64, O 1.97, O 2.47, Si 2.57", "next_site_eV": 0.15, "neighbours_there_Å": "H 1.74, O 1.98, O 1.99", "guest_moves_Å": 2.3, "film's_largest_move_Å": 0.4}], "film's_bonds_changed_at_the_end": "none", "lasting_change_in_the_film_eV": 0.0}}, "cell 2": {"search": "221 pulls and 19 bands met 72 sites and 17 converged saddles, in 7,132 force calls, of which the last 3,663 gained little or nothing.", "barrier_eV": {"r²SCAN": 1.11, "r²SCAN+rVV10": 1.12, "PBEsol": 1.1, "HSE06": 1.02, "DD-PBE0": 1.11}, "r²SCAN": {"lowest_site": {"film's_bonds_changed": "none", "neighbours_Å": "O 1.90, O 1.97, O 2.07", "guest's_Bader_charge_e": 0.74, "cell's_moment_μB": 1.0, "guest's_Hirshfeld_moment_μB": 0.95, "highest_filled_level": {"over_the_film's_valence_edge_eV": 1.04, "share_on_the_guest": 0.9}, "lowest_empty_level": {"over_the_film's_valence_edge_eV": 2.85, "share_on_the_guest": 0.84}, "film's_strain_energy_eV": 0.56, "atoms_within_3.6_Å_of_the_guest_xyz": "O -1.26 -1.43 0.03; O 1.60 1.14 -0.12; O -0.35 1.59 1.28; H 1.68 -2.02 0.11; Si 1.08 2.33 0.95; Si -0.55 -2.63 1.01; H -2.05 1.90 -1.14; H -0.07 1.98 -2.31; C 1.25 -2.85 0.69; Si -2.92 -1.28 -0.23; Si -1.53 1.70 2.45; Si 2.99 1.32 -1.04; O -1.96 0.20 2.85; O -0.93 -2.21 2.54; O -3.50 -0.10 0.66"}, "highest_top": {"distance_from_the_lowest_site_Å": 2.4, "film's_bonds_changed_since_then": "none", "neighbours_Å": "H 1.74, O 1.97, H 2.11", "guest's_Bader_charge_e": 0.77, "cell's_moment_μB": 1.0, "guest's_Hirshfeld_moment_μB": 0.99, "highest_filled_level": {"over_the_film's_valence_edge_eV": 0.5, "share_on_the_guest": 0.88}, "lowest_empty_level": {"over_the_film's_valence_edge_eV": 1.64, "share_on_the_guest": 0.9}, "film's_strain_energy_eV": 0.69, "atoms_within_3.6_Å_of_the_guest_xyz": "H -0.06 -0.16 1.73; O 1.03 1.37 -0.97; H -0.14 -1.89 0.93; C -0.45 -1.23 1.77; O -0.03 2.43 1.13; Si 1.21 2.61 0.11; O -3.03 -0.07 1.15; Si -2.30 -1.20 2.08; Si 1.34 1.56 -2.64; O 1.41 0.02 -3.06"}, "hops": [{"top_eV": 1.11, "neighbours_at_the_top_Å": "H 1.74, O 1.97, H 2.11", "next_site_eV": 0.74, "neighbours_there_Å": "O 2.03, O 2.05, O 2.07", "guest_moves_Å": 3.7, "film's_largest_move_Å": 0.3, "lesser_sites_passed": 2}, {"top_eV": 1.05, "neighbours_at_the_top_Å": "O 1.99, O 2.00", "next_site_eV": 0.53, "neighbours_there_Å": "O 1.95, O 2.05, O 2.06", "guest_moves_Å": 2.6, "film's_largest_move_Å": 0.3}, {"top_eV": 1.06, "neighbours_at_the_top_Å": "H 1.77, O 2.06, Si 2.56", "next_site_eV": 0.46, "neighbours_there_Å": "O 1.94, O 1.95", "guest_moves_Å": 5.0, "film's_largest_move_Å": 0.2, "lesser_sites_passed": 5}, {"top_eV": 0.77, "neighbours_at_the_top_Å": "H 1.70, O 2.00, O 2.28, Si 2.48", "next_site_eV": 0.44, "neighbours_there_Å": "H 1.75, O 1.92, O 2.05", "guest_moves_Å": 2.3, "film's_largest_move_Å": 0.4, "lesser_sites_passed": 1}, {"top_eV": 1.08, "neighbours_at_the_top_Å": "H 1.73, O 2.03", "next_site_eV": 0.17, "neighbours_there_Å": "O 1.94, O 1.99, O 2.14", "guest_moves_Å": 3.3, "film's_largest_move_Å": 0.3}], "film's_bonds_changed_at_the_end": "none", "lasting_change_in_the_film_eV": 0.0}}, "cell 3": {"search": "201 pulls and 6 bands met 61 sites and 13 converged saddles, in 5,632 force calls, of which the last 3,752 gained little or nothing.", "barrier_eV": {"r²SCAN": 0.91, "r²SCAN+rVV10": 0.92, "PBEsol": 1.0, "HSE06": 0.77, "DD-PBE0": 0.75}, "r²SCAN": {"lowest_site": {"film's_bonds_changed": "none", "neighbours_Å": "H 1.73, O 2.03, O 2.09, O 2.14", "guest's_Bader_charge_e": 0.75, "cell's_moment_μB": 1.0, "guest's_Hirshfeld_moment_μB": 0.92, "highest_filled_level": {"over_the_film's_valence_edge_eV": 1.35, "share_on_the_guest": 0.91}, "lowest_empty_level": {"over_the_film's_valence_edge_eV": 3.52, "share_on_the_guest": 0.83}, "film's_strain_energy_eV": 0.64, "atoms_within_3.6_Å_of_the_guest_xyz": "H 1.65 -0.23 0.45; O -0.79 -1.85 -0.25; O -1.92 0.81 -0.18; O 0.16 2.13 0.23; C 2.15 -1.09 -0.10; Si -1.43 2.38 -0.20; H 0.04 -0.10 -2.79; Si -1.23 -1.94 -1.88; C 0.22 -1.19 -2.72; Si 1.95 -1.33 -1.98; Si -0.76 -2.93 1.03; H 3.16 -0.65 -0.11; Si 1.12 2.67 1.46; Si -3.27 -0.06 -0.60; O 0.75 -2.95 1.58; O -2.27 0.21 2.57; O 0.69 1.91 2.79; Si 2.27 -2.44 1.23"}, "highest_top": {"distance_from_the_lowest_site_Å": 8.4, "film's_bonds_changed_since_then": "none", "neighbours_Å": "O 1.91, O 1.99", "guest's_Bader_charge_e": 0.75, "cell's_moment_μB": 1.0, "guest's_Hirshfeld_moment_μB": 0.95, "highest_filled_level": {"over_the_film's_valence_edge_eV": 1.17, "share_on_the_guest": 0.93}, "lowest_empty_level": {"over_the_film's_valence_edge_eV": 2.59, "share_on_the_guest": 0.88}, "film's_strain_energy_eV": 0.56, "atoms_within_3.6_Å_of_the_guest_xyz": "O -0.47 0.58 -1.76; O -1.03 -1.36 1.02; Si -0.14 -1.05 2.38; O -0.32 0.54 2.59; O 1.36 -1.34 1.88; Si -2.15 0.76 -1.78; O 1.95 -0.30 -2.27; Si 0.85 0.78 -2.77; Si -2.67 -1.35 0.64; C -2.89 -0.75 -1.07; O -2.53 2.12 -1.02; H -2.59 -1.56 -1.75; H 2.23 2.24 -1.57"}, "hops": [{"top_eV": 0.78, "neighbours_at_the_top_Å": "O 2.08, O 2.12, O 2.14, O 2.44", "next_site_eV": 0.27, "neighbours_there_Å": "H 1.99, O 2.01, O 2.05, O 2.13", "guest_moves_Å": 3.4, "film's_largest_move_Å": 0.4, "lesser_sites_passed": 2}, {"top_eV": 0.49, "top_is": "the highest point of a pull or a band, as no saddle converged", "neighbours_at_the_top_Å": "H 1.62, O 2.04, O 2.08", "next_site_eV": 0.07, "neighbours_there_Å": "H 1.86, O 2.06, O 2.07, O 2.14", "guest_moves_Å": 2.7, "film's_largest_move_Å": 0.5, "lesser_sites_passed": 1}, {"top_eV": 0.69, "top_is": "the highest point of a pull or a band, as no saddle converged", "neighbours_at_the_top_Å": "H 1.82, O 1.90, O 1.94", "next_site_eV": 0.45, "neighbours_there_Å": "H 1.77, O 1.95, O 1.99, O 2.14", "guest_moves_Å": 2.0, "film's_largest_move_Å": 0.3}, {"top_eV": 0.86, "neighbours_at_the_top_Å": "H 1.75, O 2.01, O 2.03, O 2.41", "next_site_eV": 0.18, "neighbours_there_Å": "O 1.95, O 1.97, O 2.09", "guest_moves_Å": 2.0, "film's_largest_move_Å": 1.0}, {"top_eV": 0.91, "neighbours_at_the_top_Å": "O 1.91, O 1.99", "next_site_eV": 0.15, "neighbours_there_Å": "O 2.08, O 2.10, O 2.13, O 2.36", "guest_moves_Å": 4.4, "film's_largest_move_Å": 1.2, "lesser_sites_passed": 1}, {"top_eV": 0.36, "neighbours_at_the_top_Å": "O 1.97, O 2.00", "next_site_eV": 0.19, "neighbours_there_Å": "O 2.06, O 2.13, O 2.25", "guest_moves_Å": 1.5, "film's_largest_move_Å": 0.2, "lesser_sites_passed": 1}], "film's_bonds_changed_at_the_end": "none", "lasting_change_in_the_film_eV": 0.0}}}, "doubts": ["Some of these results are doubtful; see the notes after them."], "notes_on_the_results": {"doubts": ["At the highest top in cell 2, the program questions the state or energy in r²SCAN+rVV10, PBEsol, HSE06 and DD-PBE0 (changed_orbitals)."]}, "run_times": ["further relaxations at one charge, in r²SCAN at the searches' cutoff, in our DFT code, 3 runs (129 atoms): 126 to 158 s each on one H100.", "a stretch of the search for hops, in r²SCAN at the searches' cutoff, in our DFT code, 3 runs (129 atoms): 1,787 to 2,308 s each on one H100.", "single points in r²SCAN, with the search for lower states, in our DFT code, 9 runs (128 to 129 atoms): 200 to 1,669 s each on 8 vCPUs (AMD EPYC, AMD EPYC 9755, Intel Xeon).", "single points in r²SCAN, then r²SCAN+rVV10, then PBEsol, with the search for lower states, in our DFT code, 9 runs (129 atoms): 194 to 1,288 s each on 8 vCPUs (AMD EPYC 9755, Intel Xeon).", "single points in HSE06, then DD-PBE0, with the search for lower states, in our DFT code, 9 runs (129 atoms): 29 to 51 s each on one H100.", "relaxations of the film with the guest taken out, in r²SCAN at the searches' cutoff, in our DFT code, 3 runs (128 atoms): 149 to 439 s each on 4 vCPUs (AMD EPYC 9755, Intel Xeon)."]}